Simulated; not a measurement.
{"formula": "TmFe5P3", "space_group": "Pnma", "property": "magnetic ground state among collinear orders", "method": {"name": "r²SCAN", "program": "our DFT code", "known_error": "On metals of V to Ni other than oxides and halides in our tests, it told rightly whether a magnet has a net moment or is an antiferromagnet in 82 of 96, made strong magnets' net moments 14% too large on average, and gave moments to 13 of 22 that have no magnetic order. Its competing phases and elements may have used any of our builds. Put on one zero, their energies agreed within 0.13 meV per atom in nine of ten, but about one magnetic run in fifty ended in another state."}, "notes": ["The moments are spins alone, and a site's is that within a sphere whose radius is about 0.4 of its atom's shortest bond.", "A label such as Fe1 counts that element's sites, in the structure's order.", "Tm is calculated as trivalent, with its 4f electrons held in the core, so their moment and levels are left out. Its PAW file is pslibrary's, regenerated with an added f projector that was set by agreement with VASP.", "r²SCAN puts the magnetic metals Cr, Fe and Co too low in energy beside many of their compounds, so one that has been made can seem unstable, most of all where that element is among its competing phases.", "Plain r²SCAN's moments in the antiferromagnetic metals that we tested were about right where the measured ones are large, but 1 to 2 μB too high where those are about 2 μB or less. Plain r²SCAN also gives moments, small or large, to many metals that have no magnetic order."], "caution": "Some of these results are doubtful; see the notes after them.", "values": {"magnetic_order_without_4f_moments": "antiferromagnetic", "kind_of_order_is_decided_in_this_method": true, "net_moment_without_4f_moments_μB_per_formula_unit": 0.0, "site_moments_without_4f_moments_μB": {"Fe1": [2.47, -2.47], "Fe2": [2.43, -2.43], "Fe3": [2.23, -2.23], "Fe4": [2.89, -2.89], "Fe5": [2.5, -2.5], "P1": [0.03, -0.03]}, "list_of_orders": [{"order": "the ground state's order (spins opposed in none of the Fe2–Fe3 pairs at 2.52 Å, none of the Fe1–Fe2 pairs at 2.56 Å, none of the Fe1–Fe5 pairs at 2.64 Å and all of the Fe3–Fe4 pairs at 2.80 Å)", "energy_meV_per_magnetic_atom": -91}, {"order": "spins opposed in none of the Fe2–Fe3 pairs at 2.52 Å, none of the Fe1–Fe2 pairs at 2.56 Å, all of the Fe1–Fe5 pairs at 2.64 Å and all of the Fe3–Fe4 pairs at 2.80 Å", "energy_meV_per_magnetic_atom": -55}, {"order": "spins opposed in all of the Fe2–Fe3 pairs at 2.52 Å, none of the Fe1–Fe2 pairs at 2.56 Å, none of the Fe1–Fe5 pairs at 2.64 Å and all of the Fe3–Fe4 pairs at 2.80 Å", "energy_meV_per_magnetic_atom": -21}, {"order": "parallel spins", "energy_meV_per_magnetic_atom": 0}]}, "structure": {"cell": {"a": 12.233, "b": 3.598, "c": 10.688}, "sites": [["Tm", "4c", 0.2079, 0.25, 0.0865], ["Fe", "4c", 0.1833, 0.25, 0.7888], ["Fe", "4c", 0.1904, 0.25, 0.3799], ["Fe", "4c", 0.4348, 0.25, 0.963], ["Fe", "4c", 0.4763, 0.25, 0.2203], ["Fe", "4c", 0.4958, 0.25, 0.5891], ["P", "4c", 0.1169, 0.25, 0.5877], ["P", "4c", 0.3781, 0.25, 0.761], ["P", "4c", 0.3793, 0.25, 0.4126]], "relaxed_in": "r²SCAN", "starting_structure": "a calculated one from the Materials Project"}, "ground_state": {"method": "r²SCAN", "program": "our DFT code", "energy_above_hull_meV_per_atom": 8}, "notes_on_the_results": {"notes": ["By their coarse meshes of k-points, the list's energies can be several meV off.", "Spins are parallel out to 2.75 Å, and opposed in all of the Fe3–Fe4 pairs at 2.80 Å and in all of the Fe2–Fe4 pairs at 2.83 Å.", "This is the lowest state found from 107 collinear starts. The list's distances and energies, per Fe, are from rougher runs with fewer k-points, on one structure close to the final one. With the two compared states relaxed and with the full k-points, this state lies 51 meV per Fe below the state whose large Fe spins are parallel. The list leaves out further states, from −13.2 up."]}}